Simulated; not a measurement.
{"formula": "SrGe2VO7", "space_group": "C2", "property": "Bader charges", "method": {"name": "r²SCAN+U (U = 1 eV on V), with Bader's analysis of the density", "program": "our DFT code", "known_error": "In our tests on over 100 crystals, our DFT code's and VASP's mean charges of an element differed by 0.01 e in the median, and by about 0.3 e at most, in perchlorates, where our DFT code's match a calculation with all the electrons."}, "notes": ["Sites are numbered by element in the order of the structure's list, and are given only where an element's atoms differ by 0.05 e or more.", "A Bader charge is not an oxidation state: in a salt it's usually smaller, and in an alloy it also counts how the atoms share the space.", "Our own script averages the atoms' charges, and gives any maximum of the density on a bond between two like atoms of a non-metal or metalloid to those atoms.", "The remaining notes are on the crystal's structure and ground state.", "r²SCAN+U can choose the wrong magnetic order, or give one to a crystal that really has none.", "A U can give moments to a compound with one d electron that really has none, as it does the metal SrVO₃, and VO₂, whose ions really pair."], "values": {"mean_charges_e": {"Sr": 1.65, "Ge": 2.48, "V": 2.29, "O": -1.27}, "charges_of_unlike_sites_e": {"O1": -1.34, "O2": -1.29, "O3": -1.28, "O4": -1.21}, "mean_basin_volumes_Å3": {"Sr": 15.9, "Ge": 7.8, "V": 7.2, "O": 14.2}}, "structure": {"cell": {"a": 6.956, "b": 8.47, "c": 4.741, "beta": 97.71}, "sites": [["Sr", "2a", 0, 0, 0], ["Ge", "4c", 0.2227, 0.2634, 0.4343], ["V", "2a", 0, 0.5861, 0], ["O", "2b", 0, 0.1712, 0.5], ["O", "4c", 0.1229, 0.7694, 0.2512], ["O", "4c", 0.1724, 0.4335, 0.2325], ["O", "4c", 0.195, 0.6127, 0.7823]], "relaxed_in": "r²SCAN+U (U = 1 eV on V)", "starting_structure": "a calculated one from the Alexandria database"}, "ground_state": {"method": "r²SCAN+U", "program": "our DFT code", "energy_above_hull_meV_per_atom": 76, "magnetic_order": "ferromagnetic"}, "run_times": {"this_property": ["Our DFT code, r²SCAN+U single point with Bader charges (11 atoms, 288 k-points, spin-polarised): 33 s on 16 vCPUs (AMD EPYC)."]}}